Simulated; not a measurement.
{"formula": "YBiO4", "space_group": "P2/c", "property": "point defect", "of": {"defect": "Cl on O's site", "site": ["O", "4g", 0.2442, 0.0593, 0.5709]}, "method": {"name": "r²SCAN supercell at one k-point, searched from several starting structures in PBEsol, relaxed in VASP, given its energies by single points in our DFT code, corrected for its size, and set against HSE06's band edges", "program": "VASP 6.6.1 for the supercells' structures, with our DFT code for their energies, our DFT code for the band edges and the permittivity, and pydefect 0.10.1 for the correction", "known_error": "Twenty donors' levels were 0.15 eV from measured ones on average, but the seven deeper than 0.1 eV were 0.4 off and the worst 1.4; formation energies were 0.5 eV off for Schottky and Frenkel pairs, nearly all in halides, and a like calculation of neutral oxygen vacancies was 0.8 eV off. All those tests but the oxygen vacancies' had VASP's energies for the supercells, and not our DFT code's. The cells weren't relaxed again in our DFT code, which would usually change the energies only slightly."}, "notes": ["Charges from +1 to −1 were calculated, in a supercell of 72 atoms whose images lie 9.6 Å apart. There, at one mean-value k-point, away from Γ, VASP relaxed twelve defect structures with PBEsol, and then, with r²SCAN, the best at each charge that the defect held. A relaxation stops, often at its first step in the second functional, once it is predicted to gain under 4 meV more in the first or 8 meV in the second, and that gain is counted. One that runs out of steps may have up to 50 meV left. The size correction (after Kumagai and Oba) uses a static permittivity of 18 to 32 by axis. Of two sites it is on the one that is lowest at a charge of +1, by 0.11 eV in PBEsol. Its other charges were started only there, and on another site its levels may differ.", "Only the nearest neighbours are listed, so longer bonds may be left out.", "The remaining notes are on the crystal's structure and ground state.", "The gap in r²SCAN is typically 20 to 30% too narrow, by our tests."], "caution": "Some of these results are doubtful; see the notes after them.", "values": {"host_band_gap_eV": 2.16, "stable_charges": [1, 0], "transition_levels": [{"charges": "+1/0", "above_valence_band_eV": 2.15, "below_conduction_band_eV": 0.01, "kind": "shallow donor"}], "formation_energy_with_fermi_level_at_valence_band_top_eV": {"+1": 1.24, "0": 3.38, "-1": 5.98}, "formation_energy_with_fermi_level_in_mid_gap_eV": 2.32, "growth_for_these_energies": {"chemical_potentials_from_elements_at_0_K_eV": {"Cl": -1.57, "O": -0.13}, "in_equilibrium_with": ["solid Y₃BiO₇ (structure by analogy)", "solid Bi₄O₇ from the Materials Project", "solid YBi₂O₄Cl from the Materials Project"]}}, "structure": {"cell": {"a": 5.251, "b": 5.509, "c": 5.469, "beta": 94.39}, "sites": [["Y", "2e", 0, 0.2341, 0.25], ["Bi", "2f", 0.5, 0.7147, 0.25], ["O", "4g", 0.2442, 0.0593, 0.5709], ["O", "4g", 0.2529, 0.4508, 0.9779]], "relaxed_in": "r²SCAN", "starting_structure": "a calculated one, made by putting other elements into a structure from the Materials Project or the Crystallography Open Database and relaxing it with the learned potential PET-OMat"}, "ground_state": {"method": "r²SCAN", "program": "our DFT code", "energy_above_hull_meV_per_atom": 0, "magnetic_order": "none"}, "notes_on_the_results": {"notes": ["Aligned by the mean electrostatic potential, HSE06's valence-band top lies 0.81 eV below r²SCAN's, and its conduction-band bottom 0.22 eV above r²SCAN's, whose gap is 1.12 eV with the supercell's settings. These values leave out spin–orbit coupling, which widens the ground state's gap by 0.03 eV. Unless it is said below, a deep level stays put while those edges move, so its depth changes by that edge's shift.", "The formation energies and levels are from single points in our DFT code with r²SCAN, at the same k-point, on the structures that VASP relaxed: the perfect cell's and the defect's at charges of +1 and −1. The elements' energies are our DFT code's too, as the chemical potentials are. The structures, the spins, the orbitals that decide which states count and the band masses are VASP's. So are r²SCAN's own gap and band edges above.", "The level (+1/0) is shallow: no deeper state of its electron was found by a search that began in PBEsol, and a hydrogen-like model with a calculated band mass of 0.4 free-electron masses binds it by roughly 0.011 eV. No negative state was found to be stable in the gap (though the crossing (+1/−1) lies only 0.21 eV inside the conduction band).", "At a charge of +1, it has 2 Bi at 2.44 to 2.95 Å, 2 Y at 2.62 to 2.65 Å and 6 O at 2.78 to 2.87 Å, where O had 2 Bi at 2.03 to 2.97 Å, 2 Y at 2.31 Å and 6 O at 2.70 to 2.93 Å.", "At a charge of −1 it or the atoms near it can rearrange, but the best such structure that was found misses being stable by 0.44 eV where it comes nearest: it has 1 Bi at 2.47 Å, 5 O at 2.53 to 2.92 Å and 2 Y at 2.58 to 2.62 Å, where O had 1 Bi at 2.03 Å, 2 Y at 2.31 Å and 5 O at 2.70 to 2.93 Å.", "By these energies the crystal can't form from O₂ at 1000 K and 1 bar (−1.10 eV for O), so the growth that needs the least of that gas is taken, whether or not it is the best."]}, "run_times": {"this_property": ["Our DFT code, r²SCAN single point, 4 runs: from 5 s (12 atoms, 60 k-points) to 39 s (72 atoms, 1 k-point) on 4 vCPUs (Intel Xeon), summing to 1.8 min.", "Our DFT code, HSE06 single point with band energies (12 atoms, 90 k-points, bands at 1 k-point): 70 s on 16 vCPUs (AMD EPYC).", "Our DFT code, r²SCAN single point with band energies (12 atoms, 126 k-points, bands at 4 k-points): 10 s on 4 vCPUs (AMD EPYC).", "Our DFT code, r²SCAN DFPT Γ-point phonons, permittivity and Born charges with their ground state (12 atoms, 150 k-points, further k-points of its own for the field's response): 2.1 min on 16 vCPUs (AMD EPYC).", "pydefect, finite-size charge corrections, 14 runs: 2 to 4 s each on 4 vCPUs, summing to 43 s.", "Its runs, timed or not, include those on the perfect crystal, and any on an element, but not those behind its hull of competing phases."]}}